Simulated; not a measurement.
{"formula": "Y3CuO6", "space_group": "P-1", "property": "relaxed structure and formation energy", "method": {"name": "r²SCAN", "program": "dft", "known_error": "On oxides and halides in our tests, it missed measured formation enthalpies by 0.07 eV per atom and volumes by 1% on average. Its competing phases and elements may have used any of our builds. Put on one zero, their energies agreed within 0.13 meV per atom in nine of ten, but about one magnetic run in fifty ended in another state."}, "notes": ["A learned potential took the relaxation's first steps, and DFT finished it. No distortion of lower symmetry was looked for, except any that an order of spins or orbitals brings, so the crystal may be unstable against one.", "The hull is built from a list of measured and predicted phases of these elements, in the same method. Most of those were relaxed by a learned potential and then loosely by DFT, which in a few left the potential's cell as it was.", "In our tests the cohesive energies of 22 transition metals missed by 0.4 eV per atom on average, and a compound carries its elements' errors in proportion.", "A label such as Y1 counts that element's sites, in the structure's order.", "The formation energy is relative to hcp Y (ferromagnetic in r²SCAN, unlike the real metal; the moments lower that metal by about 40 meV per Y atom), fcc Cu and O₂ molecules.", "Our list of phases has no other structure of this formula, so none was compared.", "In our tests on oxides and fluorides of Cu or Ag that is beyond divalent, the gap in r²SCAN was typically 45 to 65% narrower than HSE06's, which may itself be too wide."], "values": {"formation_energy_eV_per_atom": -3.069, "energy_above_hull_meV_per_atom": 20, "cohesive_energy_eV_per_atom": 6.4, "band_gap_eV": 1.13, "gap_is_direct": false, "least_direct_gap_eV": 1.32, "density_g_per_cm3": 5.5, "volume_Å3_per_atom": 12.86, "magnetic_order": "none", "dimensions_of_bonding": 3, "is_polar": false, "nearest_neighbours_Å": {"Cu–O": 1.83, "Y–O": 2.2}, "neighbours": {"Y1": "8 O (6 at 2.26 to 2.30 and 2 at 2.99 Å)", "Y2": "7 O at 2.20 to 2.47 Å", "Cu": "4 O (2 at 1.83 and 2 at 1.87 Å) [CuO₄ square]", "O1": "1 Cu at 1.83 Å and 3 Y (2 at 2.30 and 1 at 2.35 Å)", "O2": "1 Cu at 1.87 Å and 4 Y (3 at 2.35 to 2.47 and 1 at 2.99 Å)", "O3": "4 Y at 2.20 to 2.28 Å"}, "shortest_distances_of_other_pairs_Å": {"Y–Cu": 3.08, "Y–Y": 3.42, "Cu–Cu": 3.58}, "lowest_mixture_of_other_formulas": [{"formula": "Y2O3", "space_group": "Ia-3", "share_of_atoms": 0.625, "formation_energy_eV_per_atom": -3.871, "structure_is_from": "the Materials Project"}, {"formula": "YCu2O4", "space_group": "C2/c", "share_of_atoms": 0.35, "formation_energy_eV_per_atom": -1.91, "structure_is_from": "the Materials Project"}, {"formula": "O2", "space_group": "C2/m", "share_of_atoms": 0.025, "formation_energy_eV_per_atom": -0.028, "structure_is_from": "the Materials Project"}], "energy_above_that_mixture_meV_per_atom": 20}, "structure": {"cell": {"a": 3.579, "b": 5.394, "c": 6.826, "alpha": 91.11, "beta": 102.29, "gamma": 91.53}, "sites": [["Y", "1a", 0, 0, 0], ["Y", "2i", 0.3908, 0.468, 0.73], ["Cu", "1b", 0, 0, 0.5], ["O", "2i", 0.1236, 0.8049, 0.302], ["O", "2i", 0.1499, 0.2904, 0.388], ["O", "2i", 0.4798, 0.7428, 0.9788]], "relaxed_in": "r²SCAN", "before_relaxation": {"source": "a calculated one from the Open Quantum Materials Database", "space_group": "P-1", "cell": {"a": 3.571, "b": 5.414, "c": 6.867, "alpha": 90.73, "beta": 102.4, "gamma": 91.64}, "sites": [["Y", "1a", 0, 0, 0], ["Y", "2i", 0.3903, 0.468, 0.729], ["Cu", "1b", 0, 0, 0.5], ["O", "2i", 0.1259, 0.8069, 0.3018], ["O", "2i", 0.1516, 0.2934, 0.3888], ["O", "2i", 0.4781, 0.7421, 0.9785]]}}, "notes_on_the_results": {"notes": ["Through its 8 O, Y1 shares edges with 10 Y and 2 Cu, and corners with 2 Y. Through its 7 O, Y2 shares edges with 9 Y and 1 Cu, and corners with 1 Y and 3 Cu. Through its 4 O, Cu shares edges with 4 Y, and corners with 6 Y.", "The relaxed crystal is itself among the listed phases, one from OQMD.", "No lower state came from starting with parallel or opposed spins.", "The band gap is indirect, from Γ to the zone-boundary point k = (0, 0.5, 0). The least direct gap lies at the zone-boundary point k = (0, 0.5, 0). Here k is in the reciprocal axes of the conventional cell."]}, "run_times": {"relaxation_and_ground_state": ["The learned potential PET-MAD, first guess at the structure, which DFT may not use (10 atoms): 11 s on 4 vCPUs (Intel Xeon).", "r²SCAN single point, 4 runs: from 7 s (10 atoms, 54 k-points, light settings) to 18 s (10 atoms, 84 k-points, spin-polarised) on 4 vCPUs (AMD EPYC), summing to 47 s.", "r²SCAN single point (10 atoms, 330 k-points): 13 s on 16 vCPUs (AMD EPYC).", "r²SCAN relaxation (10 atoms, 84 k-points, 5 steps): 4 s on 16 vCPUs (AMD EPYC).", "r²SCAN single point with band energies (10 atoms, 84 k-points, bands at 235 k-points): 9 s on 16 vCPUs (AMD EPYC).", "r²SCAN single point with band energies (10 atoms, 84 k-points, bands at 14 k-points): 10 s on 4 vCPUs (AMD EPYC).", "Together these used 11 vCPU-minutes."]}}